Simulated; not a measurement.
{"title": "On SnF₄(001), one Sn atom takes 2 NH₃", "sort": "ligand addition", "process": "A model of a step in thermal atomic layer etching. Materials and reagents are varied systematically, so this pair needn't be a known or workable etch.", "surface": "SnF₄(001). The reacting atom is one of the top Sn atoms, chosen for its low coordination. It starts with 6 F as neighbours, of which 2 F are terminal.", "notation": "Each energy is that of its equation's right side less the left, so it's negative where energy is released. What isn't in square brackets is a gas.", "series": [{"series": "On fluorides and fluorinated surfaces, a metal atom takes 2 NH₃", "what_changes": "the surface", "here": "SnF₄(001)"}, {"series": "On SnF₄(001), one Sn atom takes 2 of a neutral base", "what_changes": "the ligand", "here": "NH₃"}, {"series": "On SnF₄(001), one Sn atom takes one NH₃ after another", "what_changes": "their number", "here": 2}], "method": {"slab": "The slab was cut from the crystal, at r²SCAN+rVV10's lattice, as a stoichiometric and nonpolar one whose ending the learned potential PET-MAD chose. Both its sides were relaxed in r²SCAN+rVV10 before its lowest atoms were held. For this record DFT relaxed all but the 40 held atoms of the slab's 150 (Sn₃₀F₁₂₀), in a periodic cell of 12.84 by 12.84 Å at 90° (1.65 nm²) that is 30 Å high.", "dft": "Plane-wave PAW DFT in our DFT code, with a cutoff of 570 eV (around which the plane waves fade out), the Γ point alone, Gaussian smearing of 0.02 eV and a dipole correction. Each gas is one molecule in a box, at the same cutoff. Structures were converged on r²SCAN+rVV10's own forces, to 0.03 eV/Å unless a doubt says otherwise, by our optimiser, in which a learned potential only chooses the next point. Each energy is then a single point with a search for lower electronic states, magnetic ones included. The values in HSE06-D3(BJ), rev-vdW-DF2, RPBE and ωB97M-V are such single points on r²SCAN+rVV10's structures, and not those methods' own minima or saddles. RPBE has no dispersion term, so can put a state that dispersion binds, as it does a large adsorbed molecule, far too high.", "search": "Each changed surface was searched with the potential PET-MAD-S 1.6, learned from r²SCAN without spin, with D3(BJ) added, in 144 to 480 relaxations from random starts, short hot dynamics, ligands placed anew and hops of anions. Only forms in which every ligand is whole and bonded to the reacting atom, and no other metal atom has moved by over 1.6 Å, were counted. Those counts include a deeper search, from new starts and with more moves of anions, for the surface with 2 NH₃ on its Sn atom and the surface without its Sn atom and 4 F. The vacancy was also searched without the limit on moves, which gained 0.1 eV at most. Molecules' shapes and spins were searched with the learned potential OrbMol-v2. DFT relaxed the lowest one or few of each, and its own lowest is given. A lower form may exist.", "crystal": "The bulk crystal is SnF₄ in the space group I4/mmm, relaxed in r²SCAN+rVV10, with a 6×6×7 mesh of k-points."}, "known_errors": ["This sort of step hasn't been checked against measurements on surfaces.", "A search with twice the effort and another seed led DFT to a form of one of the changed surfaces over 0.1 eV lower in 11 of 46 repeated cases (by up to 1.33 eV). Those repeats were made without any deeper search. On halides, slabs with 1.5 to 2.1 times the atoms changed 12 cases' energies by 0.076 eV on average (2.1% of their mean size), and by at most 0.22. VASP, on the same structures and where it found the same total moments, changed 26 cases' energies by 0.035 eV on average (1.3% of their mean size), and by at most 0.18. A finer k-mesh changed 24 cases' energies by 0.007 eV on average (0.2% of their mean size), and by at most 0.08.", "With two or more ligands on the atom, one search alone can miss a far lower form. ", "Molecules and crystals passed our check of the changes between like cases, against measured or tabulated enthalpies, which include the vibrations that these energies lack. r²SCAN+rVV10's mean errors, with their shares of the enthalpies' mean size, were 0.17 eV (5%) for 19 sublimations of halides, 0.10 eV (9%) for 13 gaseous dimers and adducts, 0.31 eV (33%) for 9 gas reactions that each exchange two to four F for Cl (half of it from InF₃ alone) and 0.33 eV (35%) for 4 reactions that form gaseous acetylacetonates. In the first two groups its values mostly lie above the enthalpies. On r²SCAN+rVV10's structures the four shares were 4, 8, 50 and 52% in HSE06-D3(BJ); 11, 10, 39 and 46% in rev-vdW-DF2; 43, 42, 41 and 53% in RPBE; 4, 5, 35 and 24% in ωB97M-V.", "Energies are electronic ones, extrapolated to no smearing, with no zero-point, thermal or entropy terms and no spin–orbit coupling. They hold for this slab and coverage, and the slab's size wasn't varied for this case.", "These are differences between minima. No barrier was calculated, nor any decomposition of the ligands, and each gas is the one written molecule, though some would condense or form larger ones."], "values": [{"quantity": "energy to take up the last ligand", "definition": "[the surface with 1 NH₃ on its Sn atom] + NH₃ → [the surface with 2 NH₃ on its Sn atom]", "eV": {"r²SCAN+rVV10": -1.03, "HSE06-D3(BJ)": -1.11, "rev-vdW-DF2": -1.07, "RPBE": -0.69, "ωB97M-V": -0.98}, "agreement": "The 4 methods with dispersion agree on the sign, and span 0.13 eV, or 13% of r²SCAN+rVV10's value. RPBE, without dispersion, has the same sign as r²SCAN+rVV10."}, {"quantity": "energy for the atom to leave with its ligands", "definition": "[the surface with 2 NH₃ on its Sn atom] → [the surface without its Sn atom and 4 F] + SnF₄(NH₃)₂", "eV": {"r²SCAN+rVV10": 4.5, "HSE06-D3(BJ)": 4.09, "rev-vdW-DF2": 3.73, "RPBE": 1.82, "ωB97M-V": 4.3}, "agreement": "The 4 methods with dispersion agree on the sign, and span 0.77 eV, or 17% of r²SCAN+rVV10's value. RPBE, without dispersion, has the same sign as r²SCAN+rVV10."}, {"quantity": "energy for the atom to leave as its plain halide", "definition": "[the starting surface] → [the surface without its Sn atom and 4 F] + SnF₄", "eV": {"r²SCAN+rVV10": 4.56, "HSE06-D3(BJ)": 4.04, "rev-vdW-DF2": 3.28, "RPBE": 1.47, "ωB97M-V": 4.3}, "agreement": "The 4 methods with dispersion agree on the sign, and span 1.28 eV, or 28% of r²SCAN+rVV10's value. RPBE, without dispersion, has the same sign as r²SCAN+rVV10."}, {"quantity": "energy of the whole removal from this site", "definition": "[the starting surface] + 2 NH₃ → [the surface without its Sn atom and 4 F] + SnF₄(NH₃)₂", "eV": {"r²SCAN+rVV10": 1.99, "HSE06-D3(BJ)": 1.69, "rev-vdW-DF2": 1.04, "RPBE": -0.18, "ωB97M-V": 1.89}, "agreement": "The 4 methods with dispersion agree on the sign, and span 0.95 eV, or 48% of r²SCAN+rVV10's value. RPBE, without dispersion, has the opposite sign to r²SCAN+rVV10."}, {"quantity": "energy of the whole removal from the bulk crystal", "definition": "[one Sn atom's share of the bulk crystal] + 2 NH₃ → SnF₄(NH₃)₂", "eV": {"r²SCAN+rVV10": -0.44, "HSE06-D3(BJ)": -0.61, "rev-vdW-DF2": -0.77, "RPBE": -1.36, "ωB97M-V": -0.45}, "agreement": "The 4 methods with dispersion agree on the sign, and span 0.33 eV, or 75% of r²SCAN+rVV10's value. RPBE, without dispersion, has the same sign as r²SCAN+rVV10."}], "notes": ["With 2 NH₃, 1 NH₃ lies under the surface, and no way there was calculated. So that state's energy isn't that of binding on top."], "states": {"about": "All of these are r²SCAN+rVV10's, unless a key names another method. An atom's number is its place in the cell, and a bonded neighbour is any atom within about 1.3 times the sum of the covalent radii. A slab's gap and edges are those of the whole thin slab at its k-points, surface states and underside included, so they aren't the material's own. Where a molecule has no bound empty level, its LUMO is a state of its box. The dipole is the whole cell's, and is positive where its positive end is on top. Numbers differ from state to state. Positions are those of the reacting atom, its ligands and their bonded neighbours, or of the atoms around a vacancy, with the vacuum along +z.", "each": [{"state": "the starting surface", "formula": "Sn₃₀F₁₂₀", "bonded_neighbours_Å": {"Sn13": "F79 1.87, F80 1.89, F78 2.03, F83 2.03, F117 2.03, F92 2.03"}, "bonds_that_tie_it_to_the_surface_Å": {"Sn13": [2.03, 2.03, 2.03, 2.03]}, "bader_charges_e": {"Sn13": 2.87}, "gap_eV": {"r²SCAN+rVV10": 4.47, "HSE06-D3(BJ)": 5.94}, "band_edges_from_the_vacuum_eV": {"r²SCAN+rVV10": {"highest_filled": -11.32, "lowest_empty": -6.85}, "HSE06-D3(BJ)": {"highest_filled": -12.55, "lowest_empty": -6.61}}, "dipole_e_Å": 0.0, "positions_Å": "Sn13 6.42 0.00 15.54; F78 7.06 1.93 15.56; F79 6.42 0.00 17.41; F80 6.42 0.00 13.65; F83 8.35 -0.64 15.56; F92 5.78 -1.93 15.56; F117 4.49 0.64 15.56"}, {"state": "the surface with 1 NH₃ on its Sn atom", "formula": "Sn₃₀NH₃F₁₂₀", "other_starts_relaxed_by_dft_lie_higher_by_eV": [0.0, 0.09, 0.52], "bonded_neighbours_Å": {"Sn13": "F80 1.88, F92 2.07, F79 2.08, F83 2.09, F117 2.09, F78 2.15, N151 2.15"}, "bonds_that_tie_it_to_the_surface_Å": {"Sn13": [2.07, 2.08, 2.09, 2.09, 2.15]}, "ligands'_bonds_to_metal_atoms_Å": ["NH₃: N151–Sn13 2.15"], "rise_from_its_starting_place_Å": 0.02, "bader_charges_e": {"Sn13": 2.79, "N151": -1.15, "sum over the ligands": 0.26}, "gap_eV": {"r²SCAN+rVV10": 4.47, "HSE06-D3(BJ)": 5.93}, "dipole_e_Å": 0.93}, {"state": "the surface with 2 NH₃ on its Sn atom", "formula": "Sn₃₀N₂H₆F₁₂₀", "other_starts_relaxed_by_dft_lie_higher_by_eV": [0.0, 0.0, 0.29, 0.29, 0.33, 0.41], "bonded_neighbours_Å": {"Sn13": "F95 1.91, F92 2.08, F78 2.14, F127 2.19, F94 2.34, F117 2.57, N151 2.11, N155 2.19"}, "bonds_that_tie_it_to_the_surface_Å": {"Sn13": [2.08, 2.14, 2.19, 2.34, 2.57]}, "ligands'_bonds_to_metal_atoms_Å": ["NH₃: N151–Sn13 2.11", "NH₃: N155–Sn13 2.19"], "rise_from_its_starting_place_Å": 0.97, "bader_charges_e": {"Sn13": 2.67, "N151": -1.18, "N155": -1.15, "sum over the ligands": 0.52}, "gap_eV": {"r²SCAN+rVV10": 3.73, "HSE06-D3(BJ)": 5.07}, "band_edges_from_the_vacuum_eV": {"r²SCAN+rVV10": {"highest_filled": -10.28, "lowest_empty": -6.55}, "HSE06-D3(BJ)": {"highest_filled": -11.39, "lowest_empty": -6.32}}, "dipole_e_Å": 0.18, "positions_Å": "Sn13 6.67 0.25 16.51; F78 8.27 1.61 16.09; F92 6.04 2.24 16.52; F94 5.85 -1.86 15.94; F95 7.66 -0.01 18.12; F117 4.30 0.51 15.53; F127 8.32 -1.00 15.80; N151 6.52 0.26 14.41; H152 6.03 -0.58 14.12; H153 7.46 0.31 14.03; H154 5.97 1.08 14.12; N155 5.07 -0.11 17.97; H156 4.78 -1.09 17.92; H157 4.24 0.47 17.85; H158 5.49 0.04 18.88"}, {"state": "NH₃", "formula": "NH₃", "bader_charges_e": {"N1": -1.05}}, {"state": "the surface without its Sn atom and 4 F", "formula": "Sn₂₉F₁₁₆", "other_starts_relaxed_by_dft_lie_higher_by_eV": [0.0, 0.07, 0.16], "bonded_neighbours_Å": {"F82": "Sn4 1.90", "F78": "Sn21 1.90", "F77": "Sn10 1.86", "F79": "Sn20 1.90", "Sn21": "F113 1.88, F78 1.90, F114 1.92, F123 2.08, F112 2.10, F143 2.13", "Sn15": "F92 1.86, F93 1.88, F102 2.00, F124 2.01, F91 2.04", "Sn10": "F77 1.86, F70 1.88, F67 2.00, F68 2.01, F69 2.04", "Sn20": "F105 1.89, F79 1.90, F111 2.02, F75 2.03, F99 2.04, F110 2.04"}, "gap_eV": {"r²SCAN+rVV10": 3.42, "HSE06-D3(BJ)": 4.88}, "dipole_e_Å": 0.05, "positions_Å": "Sn10 7.72 16.62 15.20; Sn15 5.11 9.08 15.18; Sn20 5.14 15.41 11.73; Sn21 2.71 14.12 15.61; F77 7.22 15.30 16.40; F78 4.50 13.52 15.63; F79 5.30 15.49 13.62; F82 8.34 12.18 15.63"}, {"state": "SnF₄(NH₃)₂", "formula": "SnN₂H₆F₄", "other_starts_relaxed_by_dft_lie_higher_by_eV": [0.1], "bonded_neighbours_Å": {"Sn1": "F2 1.94, F4 1.94, F5 1.94, F3 1.94, N10 2.22, N6 2.22"}, "bader_charges_e": {"Sn1": 2.7, "F2": -0.76, "F3": -0.76, "F4": -0.76, "F5": -0.76, "N6": -1.13, "N10": -1.13}, "homo_lumo_gap_eV": {"r²SCAN+rVV10": 6.56, "HSE06-D3(BJ)": 7.63}, "positions_Å": "Sn1 9.00 8.01 7.99; F2 10.38 8.50 6.71; F3 7.62 7.51 9.27; F4 8.85 9.86 8.55; F5 9.16 6.15 7.43; N6 7.44 8.33 6.45; H7 7.66 9.13 5.88; H8 6.54 8.47 6.90; H9 7.38 7.50 5.85; N10 10.56 7.68 9.54; H11 10.31 6.89 10.12; H12 10.63 8.51 10.12; H13 11.45 7.51 9.10"}, {"state": "SnF₄", "formula": "SnF₄", "bonded_neighbours_Å": {"Sn1": "F5 1.88, F4 1.88, F2 1.88, F3 1.88"}, "bader_charges_e": {"Sn1": 2.72, "F5": -0.68}}]}, "run_times": ["r²SCAN+rVV10 relaxation in our DFT code, with the learned potential PET-MAD choosing the steps, 21 runs (145 to 158 atoms): 55 to 370 s each on 16 vCPUs (AMD EPYC, Intel Xeon).", "r²SCAN+rVV10 single point in our DFT code, with a search for lower electronic states, 21 runs (145 to 158 atoms): 74 to 308 s each on 16 vCPUs (AMD EPYC, AMD EPYC 9755, Intel Xeon, Intel Xeon 6975P-C, Intel Xeon Platinum 8488C).", "search for low forms with the learned potential PET-MAD and D3(BJ), 7 runs (145 to 158 atoms): 1,946 to 8,498 s each on 16 vCPUs (AMD EPYC, Intel Xeon).", "search for low forms with the learned potential PET-MAD and D3(BJ) (150 atoms): 3,029 s on 32 vCPUs (AMD EPYC).", "rev-vdW-DF2 single point in our DFT code, with a search for lower electronic states, 5 runs (145 to 158 atoms): 54 to 149 s each on 16 vCPUs (AMD EPYC, AMD EPYC 9755).", "RPBE single point in our DFT code, with a search for lower electronic states, 5 runs (145 to 158 atoms): 41 to 182 s each on 16 vCPUs (AMD EPYC, AMD EPYC 9755, Intel Xeon).", "HSE06-D3(BJ) single point in our DFT code, with a search for lower electronic states, 2 runs (145 to 150 atoms): 19 to 20 s each on one H200.", "ωB97M-V single point in our DFT code, with a search for lower electronic states, 2 runs (145 to 150 atoms): 34 to 40 s each on one H200.", "HSE06-D3(BJ) single point in our DFT code, with a search for lower electronic states, 2 runs (154 to 158 atoms): 18 to 19 s each on one H100.", "ωB97M-V single point in our DFT code, with a search for lower electronic states, 2 runs (154 to 158 atoms): 41 to 44 s each on one H100.", "search for a molecule's low forms with the learned potential OrbMol-v2, 3 runs (5 to 13 atoms): 13 to 36 s each on 8 vCPUs (AMD EPYC).", "r²SCAN+rVV10 relaxation of a molecule in our DFT code, with the learned potential OrbMol-v2 choosing the steps, 4 runs (4 to 13 atoms): 15 to 73 s each on 16 vCPUs (AMD EPYC, Intel Xeon).", "r²SCAN+rVV10 single point of a molecule in our DFT code, with a search for lower electronic states, 4 runs (4 to 13 atoms): 35 to 164 s each on 8 vCPUs (AMD EPYC, Intel Xeon).", "rev-vdW-DF2 single point of a molecule in our DFT code, with a search for lower electronic states, 3 runs (4 to 13 atoms): 20 to 137 s each on 8 vCPUs (AMD EPYC, Intel Xeon).", "RPBE single point of a molecule in our DFT code, with a search for lower electronic states, 3 runs (4 to 13 atoms): 10 to 56 s each on 8 vCPUs (AMD EPYC, Intel Xeon).", "HSE06-D3(BJ) single point of a molecule in our DFT code, with a search for lower electronic states (4 atoms): 23 s on 8 vCPUs (AMD EPYC).", "ωB97M-V single point of a molecule in our DFT code, with a search for lower electronic states (4 atoms): 68 s on 8 vCPUs (AMD EPYC).", "HSE06-D3(BJ) single point of a molecule in our DFT code, with a search for lower electronic states (13 atoms): 10 s on one H100.", "ωB97M-V single point of a molecule in our DFT code, with a search for lower electronic states (13 atoms): 21 s on one H100.", "HSE06-D3(BJ) single point of a molecule in our DFT code, with a search for lower electronic states (5 atoms): 10 s on one H200.", "ωB97M-V single point of a molecule in our DFT code, with a search for lower electronic states (5 atoms): 13 s on one H200.", "HSE06-D3(BJ) single point in our DFT code, with a search for lower electronic states (145 atoms): 587 s on 16 vCPUs (Intel Xeon 6975P-C).", "ωB97M-V single point in our DFT code, with a search for lower electronic states (145 atoms): 1,337 s on 16 vCPUs (AMD EPYC).", "r²SCAN+rVV10 single point of the bulk crystal in our DFT code, with a search for lower electronic states (5 atoms): 7 s on 16 vCPUs (AMD EPYC).", "rev-vdW-DF2 single point of the bulk crystal in our DFT code, with a search for lower electronic states (5 atoms): 5 s on 16 vCPUs (AMD EPYC).", "RPBE single point of the bulk crystal in our DFT code, with a search for lower electronic states (5 atoms): 6 s on 16 vCPUs (AMD EPYC).", "HSE06-D3(BJ) single point of the bulk crystal in our DFT code, with a search for lower electronic states (5 atoms): 16 s on one H200.", "ωB97M-V single point of the bulk crystal in our DFT code, with a search for lower electronic states (5 atoms): 18 s on one H100."]}